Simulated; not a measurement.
{"formula": "Ca4Au5Zn3", "space_group": "Pm", "property": "Mössbauer parameters", "of": {"nucleus": "197Au"}, "method": {"name": "r²SCAN", "program": "dft", "known_error": "Those of linear gold(I) were 11 to 38% too small, and those of square-planar gold(III) up to 1.9 mm/s off, most of all where the measured one is near zero."}, "notes": ["Spin–orbit coupling is left out, which can move the gradients at and beside Au. In our tests it moved some heavy elements' by next to nothing, and Bi's in Bi₂Se₃ by over half.", "Where the asymmetry is near 1, the signs and Vzz's axis say little.", "The line was fitted to shifts from −1.47 to +2.45 mm/s, so one outside that range may be further off."], "caution": "Some of these results are doubtful; see the notes after them.", "structure": {"cell": {"a": 7.201, "b": 4.5, "c": 7.939, "beta": 90.56}, "sites": [["Ca", "1a", 0, 0, 0], ["Ca", "1a", 0.4973, 0, 0.8974], ["Ca", "1b", 0.0177, 0.5, 0.3889], ["Ca", "1b", 0.5084, 0.5, 0.4908], ["Au", "1a", 0.204, 0, 0.6185], ["Au", "1a", 0.3118, 0, 0.2842], ["Au", "1a", 0.7261, 0, 0.2921], ["Au", "1b", 0.2969, 0.5, 0.0774], ["Au", "1b", 0.7875, 0.5, 0.7922], ["Zn", "1a", 0.8239, 0, 0.6181], ["Zn", "1b", 0.1676, 0.5, 0.7724], ["Zn", "1b", 0.6838, 0.5, 0.1159]], "relaxed_in": "r²SCAN", "starting_structure": "a guess, made by putting other elements into another crystal's structure, and relaxing or resizing it with learned potentials"}, "values": {"sites": {"Au1": {"isomer_shift_mm_per_s": null, "quadrupole_splitting_mm_per_s": 1.96, "Vzz_1e21_V_per_m2": 18.4, "asymmetry": 0.1, "Vzz_axis": "at 85° to its shortest bond (to Zn)"}, "Au2": {"isomer_shift_mm_per_s": null, "quadrupole_splitting_mm_per_s": 1.6, "Vzz_1e21_V_per_m2": 13.4, "asymmetry": 0.89, "Vzz_axis": "at 88° to its shortest bond (to Au)"}, "Au3": {"isomer_shift_mm_per_s": null, "quadrupole_splitting_mm_per_s": 1.84, "Vzz_1e21_V_per_m2": 17.3, "asymmetry": 0.08, "Vzz_axis": "at 87° to its shortest bond (to Zn)"}, "Au4": {"isomer_shift_mm_per_s": null, "quadrupole_splitting_mm_per_s": 1.55, "Vzz_1e21_V_per_m2": 13.7, "asymmetry": 0.64, "Vzz_axis": "at 86° to its shortest bond (to Zn)"}, "Au5": {"isomer_shift_mm_per_s": null, "quadrupole_splitting_mm_per_s": 1.47, "Vzz_1e21_V_per_m2": 13.8, "asymmetry": 0.2, "Vzz_axis": "at 84° to its shortest bond (to Zn)"}}}, "ground_state": {"method": "r²SCAN", "program": "dft", "energy_above_hull_meV_per_atom": 1, "magnetic_order": "none"}, "notes_on_the_results": {"notes": ["The parameters are for atoms at rest. Velocities are for the γ ray of 77.3 keV. The splitting has the sign of eQVzz, for the ground level's tabulated quadrupole moment Q of +547 mb (Stone, IAEA, INDC(NDS)-0833, 2021). A site's number counts its element's sites in the structure's order.", "At Au1 the isomer shift comes out as +5.35 mm/s.", "At Au2 the isomer shift comes out as +4.56 mm/s.", "At Au3 the isomer shift comes out as +5.52 mm/s.", "At Au4 the isomer shift comes out as +5.49 mm/s.", "At Au5 the isomer shift comes out as +5.54 mm/s.", "At Au5, a coarser mesh of k-points changes the quadrupole splitting by 0.08 mm/s.", "By Löwdin's projections in the DFT code, Au1's d orbitals hold 9.73 electrons, and dxy + dx²−y² − (dxz + dyz)/2 − dz² is 0.00, with z along the axis of Vzz; Au3's d orbitals hold 9.73 electrons, and dxy + dx²−y² − (dxz + dyz)/2 − dz² is −0.01, with z along the axis of Vzz; Au5's d orbitals hold 9.73 electrons, and dxy + dx²−y² − (dxz + dyz)/2 − dz² is 0.00, with z along the axis of Vzz. These counts move charge from anions to cations, so they compare only between sites with like neighbours, and to about 0.03 electron. A positive imbalance makes Vzz more positive, but uneven p orbitals, which aren't counted, often outweigh it.", "The isomer shift is against a source in Pt, from the density at the nucleus by a straight line that is fitted to the measured shifts of 12 sites. It misses those by nearly a fifth of their range, so the shift isn't given as a value."]}, "run_times": {"this_property": ["r²SCAN single point with electric field gradients (12 atoms, 720 k-points): 4.0 min on 4 vCPUs (Intel Xeon).", "r²SCAN single point with electric field gradients on a coarser k-mesh as a check (12 atoms, 336 k-points): 2.8 min on 4 vCPUs (Intel Xeon).", "r²SCAN single point (12 atoms, 350 k-points): 36 s on 16 vCPUs (AMD EPYC).", "Together these used 37 vCPU-minutes."]}}